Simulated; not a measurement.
{"formula": "Sr3(BO3)P", "space_group": "P6_3/mmc", "property": "Seebeck coefficient against doping and temperature", "of": {"carriers": "electrons"}, "method": {"name": "Boltzmann equation at a constant relaxation time, on HSE06's bands with spin–orbit coupling, as our own script fitted them to its levels and r²SCAN's", "program": "The DFT code and BoltzTraP2 26.3.1", "known_error": "In our only tests with gaps over 1 eV in r²SCAN, on three oxides and TiCoSb, whose gaps reach 2.2 eV, it fell short of all 14 measured coefficients, typically by a third. Our checks add no k-points between the lines that a note describes, so a value can occasionally be off by several times what they show, above all where many bands cross near an edge, as in a supercell."}, "notes": ["Each mass is that of one parabolic band with as many electrons and the same conductivity or Seebeck coefficient.", "The values without an axis are for grains of all orientations side by side.", "While one sign of carrier conducts, the coefficient depends on how the relaxation time changes with energy, and not on its length. The second set of values has scattering in proportion to the density of states, which in doped crystals missed measurements by more, nearly always falling short, and sometimes had the wrong sign.", "Doping only moves the Fermi level in the static crystal's bands, which is crude at 10²¹ per cm³. Phonon drag and polarons are left out, and whether the crystal can be so doped or so heated isn't calculated.", "The remaining notes are on the crystal's structure and ground state.", "The gap in r²SCAN is typically 20 to 30% too narrow, by our tests."], "caution": "Some of these results are doubtful; see the notes after them.", "structure": {"cell": {"a": 5.262, "c": 12.742}, "sites": [["Sr", "2b", 0, 0, 0.25], ["Sr", "4f", "1/3", "2/3", 0.6009], ["B", "2c", "1/3", "2/3", 0.25], ["P", "2a", 0, 0, 0], ["O", "6h", 0.4845, 0.969, 0.25]], "relaxed_in": "r²SCAN", "starting_structure": "a measured one from the Crystallography Open Database"}, "values": {"net_doping_per_cm3": [1e+18, 1e+19, 1e+20, 1e+21], "seebeck_coefficient_microvolt_per_K": {"300 K": [-352, -170, -54, -55], "600 K": [-459, -268, -136, -101], "900 K": [-575, -382, -222, -134]}, "seebeck_coefficient_with_scattering_by_density_of_states_microvolt_per_K": {"300 K": [-304, -136, 11, 32], "600 K": [-398, -206, -35, 91], "900 K": [-472, -276, -95, 56]}, "seebeck_coefficient_by_axis_microvolt_per_K": {"a": {"300 K": [-354, -173, -55, -57], "600 K": [-463, -272, -139, -102], "900 K": [-579, -385, -225, -135]}, "c": {"300 K": [-344, -160, -50, -48], "600 K": [-447, -256, -128, -96], "900 K": [-563, -370, -213, -132]}}, "conductivity_over_relaxation_time_1e18_per_ohm_m_s": {"300 K": [0.089, 0.89, 8.3, 32], "600 K": [0.082, 0.81, 6.3, 27], "900 K": [0.054, 0.53, 4.4, 23]}, "conductivity_over_relaxation_time_by_axis_1e18_per_ohm_m_s": {"a": {"300 K": [0.1, 1.0, 9.8, 38], "600 K": [0.095, 0.94, 7.5, 33], "900 K": [0.063, 0.62, 5.2, 28]}, "c": {"300 K": [0.067, 0.65, 5.1, 19], "600 K": [0.057, 0.55, 4.0, 16], "900 K": [0.035, 0.34, 2.7, 14]}}, "fermi_level_above_the_conduction_band_bottom_eV": {"300 K": [-0.04, 0.04, 0.22, 0.39], "600 K": [-0.14, -0.01, 0.17, 0.35], "900 K": [-0.29, -0.11, 0.08, 0.31]}, "conductivity_mass_in_electron_masses": {"300 K": [0.32, 0.32, 0.34, 0.89], "600 K": [0.34, 0.35, 0.45, 1.0], "900 K": [0.52, 0.53, 0.65, 1.2]}, "seebeck_mass_in_electron_masses": {"300 K": [0.33, 0.34, 0.39, 1.9], "600 K": [0.38, 0.39, 0.58, 1.8], "900 K": [0.63, 0.65, 0.84, 1.7]}, "highest_power_factor_over_relaxation_time_1e10_W_per_m_K2_s": {"300 K": 9.6, "600 K": 28, "900 K": 42}, "doping_at_that_power_factor_per_cm3": {"300 K": 9e+20, "600 K": 1e+21, "900 K": 1e+21}, "seebeck_coefficient_at_that_power_factor_microvolt_per_K": {"300 K": -58, "600 K": -101, "900 K": -134}, "with_a_coefficient_of_at_least_100_microvolt_per_K": {"highest_power_factor_over_relaxation_time_1e10_W_per_m_K2_s": {"300 K": 2.7}, "doping_at_that_power_factor_per_cm3": {"300 K": 2e+19}, "seebeck_coefficient_at_that_power_factor_microvolt_per_K": {"300 K": -125}}, "gap_of_these_bands_eV": 2.91}, "ground_state": {"method": "r²SCAN", "program": "dft", "energy_above_hull_meV_per_atom": 0, "magnetic_order": "none"}, "notes_on_the_results": {"notes": ["The bands are r²SCAN's, corrected by a fit to HSE06's own levels at 38 k-points. Near the edges the fit misses a point that is left out of it by about 5 meV, on average.", "The bands have a gap of 2.91 eV, against a gap of 2.57 eV in r²SCAN with spin–orbit coupling.", "The sums count the calculated bands' states within 1.2 eV of the band edges, with BoltzTraP2's limit on the Fermi function's argument (fd._FD_XMAX) set to 60. For the second set, our script finds the mean squared velocity at each energy in bins of 0.005 meV, on up to eight randomly shifted k-meshes.", "BoltzTraP2 interpolated the bands from 483 k-points that symmetry leaves distinct, and misses further points near the edges by about 1 meV. The crystal's lattice planes lie up to 12.7 Å apart, so each k-point near a band edge was put on a line of 12 across the zone, at right angles to those planes. As a check, the sums were repeated with lines of half as many, and with a Fourier series that is smoother from one line to the next, each time with other random shifts. That changes the given tables of Seebeck coefficients and conductivities by 4% or less, with a coefficient's size taken as at least 86 μV/K and at most 500.", "The highest power factor is sought among the dopings of 10¹⁷ to 10²¹ per cm³ that give the coefficient the carriers' own sign, and leave the Fermi level within 0.5 eV of the gap. At 600 and 900 K it is still rising at one of those limits. At 300 K its coefficient is under 100 μV/K in size, so the carriers' own conduction of heat would leave a poor thermoelectric."]}, "run_times": {"this_property": ["r²SCAN+SOC single point with band energies, 9 runs (16 atoms, 50 k-points): from 7 s (bands at 3 k-points) to 47 s (bands at 107 k-points) on 16 vCPUs, summing to 4.2 min.", "Gaussian-process model of a hybrid's correction to the bands, 3 runs: 1 s each on 4 vCPUs (Intel Xeon), summing to 3 s.", "HSE06+SOC single point with band energies, 3 runs (16 atoms, 32 k-points, light settings): from 82 s (bands at 9 k-points) to 1.8 min (bands at 12 k-points) on 32 vCPUs (AMD EPYC), summing to 4.8 min.", "BoltzTraP2, band interpolation and Boltzmann transport, 3 runs (16 atoms, 12 bands): from 19 s to 27 s (both of those: 483 irreducible k-points) on 4 vCPUs (AMD EPYC), summing to 68 s.", "Together these used 3.8 vCPU-hours."]}}